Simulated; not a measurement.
{"formula": "Ag2Ga3Al4", "space_group": "C2/m", "property": "optical response and colour of a metal", "method": {"name": "r²SCAN", "program": "dft", "known_error": "In our tests on 21 metals, its reflectance near 633 nm missed the measured one by 4 percentage points in the median, but by 19 to 28 in copper, TiN and AuAl₂, and in an earlier test by 38 in VN."}, "notes": ["The spectrum is that of independent particles, without local fields or spin–orbit coupling. The free electrons' damping isn't calculated, but taken as 0.1 eV. The transitions between bands are smeared by 0.1 eV, and their lifetimes, which would smooth peaks and dips, are left out.", "A reflectance is a flat surface's at normal incidence, and the colour is that of its mirror reflection in daylight. They and ε are means over polarisations. The film is free-standing and has that mean ε, and the sunlight is AM1.5G. The sphere is far smaller than the wavelength, and a value for a range is a mean over photon energy.", "r²SCAN puts the filled d bands of Ag too high, so any transitions from them begin too low, in a true metal by some tenths of an eV.", "The lowest plasmon is taken as the first energy at which ε₁ rises through zero with an ε₂ under 2, or under 5 if that zero is sharp. The strongest peak of energy loss can lie far higher. Over 8 eV ε₁ often grazes zero, so the plasmon can be many eV wide, and another zero could have counted. Its energy hasn't been tested against measurement."], "structure": {"cell": {"a": 12.437, "b": 2.899, "c": 8.483, "beta": 101.8}, "sites": [["Ag", "4i", 0.3294, 0, 0.7751], ["Ga", "2a", 0, 0, 0], ["Ga", "4i", 0.3398, 0, 0.4434], ["Al", "4i", -0.0001, 0, 0.6727], ["Al", "4i", 0.3325, 0, 0.1088]], "relaxed_in": "r²SCAN", "starting_structure": "a calculated one from the Alexandria database"}, "values": {"unscreened_plasma_energy_of_free_electrons_eV": 8.22, "least_unscreened_plasma_energy_over_polarisations_eV": 7.48, "polarisation_of_plasmon_and_onset": "in the direction in which the crystal conducts best", "lowest_plasmon_eV": 14.18, "interband_onset_eV": null, "reflectance_percent": {"450 nm": 83, "550 nm": 81, "633 nm": 83, "650 nm": 84}, "permittivity_at_633_nm": {"ε1": -35, "ε2": 26}, "interband_ε2": {"0.5 eV": 214, "0.75 eV": 117, "1 eV": 70, "1.25 eV": 53, "1.5 eV": 37, "2 eV": 24, "3 eV": 11, "5 eV": 2.2}, "plasmonic_quality_−ε1/ε2_at_633_nm": 1.4, "colour_CIELAB": {"L*": 92, "a*": 1, "b*": -1, "C*": 2}, "sunlight_absorbed_by_an_opaque_piece_percent": 15, "daylight_through_a_10_nm_film_percent": 11, "width_of_hyperbolic_range_eV": 0.0, "absorption_of_a_small_sphere_in_water_um2_per_um3": {"400 to 700 nm": 5.3, "700 to 1350 nm": 1.2}, "mean_interband_ε2_from_800_to_2500_nm": 86}, "ground_state": {"method": "r²SCAN", "program": "dft", "energy_above_hull_meV_per_atom": 83, "magnetic_order": "none"}, "notes_on_the_results": {"notes": ["The free electrons' plasma energy is 8.22 eV (8.7 along b, 8.4 at 5° from c and 7.5 nearly perpendicular to the bc plane). The plasmon is given for light polarised in the direction in which the crystal conducts best. With the transitions between bands, the lowest plasmon lies at 14.18 eV, where that polarisation's ε₁ rises through zero and ε₂, with the free electrons' part, is 0.45.", "For light polarised in the direction in which the crystal conducts best, the ε₂ of the transitions between bands is already over 1 at 0.3 eV, the lowest energy that is looked at, so no onset is given. A clear window, in which it stays under 1 just above the plasmon, is looked for only where the plasmon lies under 5 eV.", "At 633 nm, depending on the polarisation, the reflectance runs from 80 to 86%, a contrast of 6 points.", "The absorption of a small sphere of it in water has no strong, clear peak between 0.5 and 5 eV, but rises to 68 μm² per μm³ by 5 eV. The sphere's plasmon needs ε₁ near −3.5 and a small ε₂."]}, "run_times": {"this_property": ["r²SCAN single point with independent-particle optics (9 atoms, 400 k-points, 92 bands, k·p interpolation between the k-points): 1.9 min on 4 vCPUs (AMD EPYC)."]}}